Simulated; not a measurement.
{"formula": "Ca2RhF8", "space_group": "C2/m", "property": "dielectric response", "method": {"name": "r²SCAN finite displacements for the vibrations and the Born charges, by forces and Berry phases, and HSE06 perturbation theory for the electronic permittivity, at 0 K, in its magnetic order and averaged over that order's domains", "program": "dft", "known_error": "In our tests of this method on magnetic insulators in which HSE06 gave a value, most of them with a U, the electronic permittivity was typically 5% from the measured one (12 crystals, whose mean errors reached 10%), and the static one typically 7% (15, many measured at room temperature, whose mean errors reached 21%), but no tested crystal had a moment on a 4d or 5d metal."}, "notes": ["Perturbation theory here doesn't take r²SCAN with spin, so the electronic permittivity is HSE06's, on the same structure.", "The indices and the reflectance, at normal incidence, hold well below the gap and above the vibrations, and the polarisability is by Clausius and Mossotti's relation. A single permittivity is a mean over directions, and the single index and the reflectance follow from the mean electronic permittivity. The principal indices are listed lowest first, and the birefringence is their spread.", "Tensors have x along a and y in the plane of a and b, and a Born tensor is that of the atom at its site's listed position, with a row for each direction of the field. An element's sites are numbered in the structure's order.", "The listed frequencies are harmonic, at Γ and transverse, with each degenerate set given once. Stability away from Γ wasn't calculated.", "The remaining notes are on the crystal's structure and ground state.", "r²SCAN can choose the wrong magnetic order, or give one to a crystal that really has none."], "caution": "Some of these results are doubtful; see the notes after them.", "values": {"static_permittivity": 6.41, "electronic_permittivity": 2.45, "ionic_permittivity": 3.96, "refractive_index": 1.56, "principal_refractive_indices": [1.522, 1.572, 1.596], "birefringence": 0.074, "reflectance_below_the_gap": 0.048, "electronic_polarisability_Å3_per_formula_unit": 11.5, "static_permittivity_tensor": [[6.16, 0, -0.09], [0, 5.75, 0], [-0.09, 0, 7.32]], "electronic_permittivity_tensor": [[2.54, 0, -0.03], [0, 2.32, 0], [-0.03, 0, 2.48]], "born_charges_e": [{"site": "Ca", "mean": 2.59, "tensor": [[2.81, 0, 0.11], [0, 2.41, 0], [-0.09, 0, 2.55]]}, {"site": "Rh", "mean": 3.5, "tensor": [[3.69, 0, -0.31], [0, 3.12, 0], [-0.04, 0, 3.69]]}, {"site": "F1", "mean": -1.0, "tensor": [[-1.67, 0, 0.68], [0, -0.37, 0], [0.79, 0, -0.94]]}, {"site": "F2", "mean": -1.19, "tensor": [[-1.37, 0, 0.05], [0, -0.84, 0], [0.15, 0, -1.35]]}, {"site": "F3", "mean": -1.08, "tensor": [[-0.8, -0.43, -0.34], [-0.39, -1.38, -0.53], [-0.41, -0.52, -1.05]]}], "infrared_active_frequencies_cm-1": [122, 139, 175, 208, 238, 240, 264, 271, 286, 296, 322, 370, 536, 536, 646], "permittivity_that_each_adds": [0.56, 0.0, 0.43, 0.73, 0.02, 0.32, 0.14, 0.54, 0.03, 0.24, 0.17, 0.21, 0.22, 0.2, 0.15], "other_optical_frequencies_cm-1": [107, 119, 138, 174, 179, 217, 246, 253, 265, 285, 326, 347, 544, 555, 640], "highest_polar_longitudinal_frequency_cm-1": 716}, "structure": {"cell": {"a": 9.57, "b": 7.263, "c": 4.509, "beta": 109.64}, "sites": [["Ca", "4i", 0.3434, 0, 0.6417], ["Rh", "2a", 0, 0, 0], ["F", "4i", 0.1217, 0, 0.7508], ["F", "4i", 0.4092, 0, 0.1916], ["F", "8j", 0.1341, 0.1813, 0.2617]], "relaxed_in": "r²SCAN", "starting_structure": "a calculated one from the Alexandria database"}, "ground_state": {"method": "r²SCAN", "program": "dft", "energy_above_hull_meV_per_atom": 0, "magnetic_order": "ferromagnetic", "kind_of_order_is_decided_in_this_method": false}, "notes_on_the_results": {"notes": ["Of the 3.96 that the ions add to the mean permittivity, 0.73 comes from the vibration at 208 cm⁻¹ (kinetic energy 60% F and 40% Ca), 0.56 from that at 122 cm⁻¹ (43% F, 42% Ca and 15% Rh) and 0.54 from that at 271 cm⁻¹ (70% F and 27% Ca). The polar vibrations' mean frequency, weighted by what each adds and taken over inverse squares, is 208 cm⁻¹.", "The lowest optical vibration's kinetic energy is 100% F, and the highest one's 74% F and 26% Rh.", "Where the gap without exact exchange is narrow or closed, as it is here, HSE06's electronic permittivity can be far off.", "The structure's symmetry forbids piezoelectricity.", "For comparison, the crystal was relaxed again and calculated wholly in PBEsol, with a U of 3.5 eV on Rh. Its volume there is 0.3% smaller. Its gap on the k-mesh is then 1.01 eV. That gives a mean electronic permittivity of 2.79 and a static one of 7.25, with the lowest vibration at 103 cm⁻¹. That relaxation, and any run in PBEsol with phonons or Berry phases, count in this record's times, but not in its values.", "The remaining notes are on the crystal's structure and ground state.", "The magnetic order is undecided, since the lowest states are too close to rank with confidence.", "A distortion to a lower symmetry strains the crystal by up to 0.7% and shifts atoms by up to 0.04 Å, which is averaged out in the structure that is given.", "Without a U, the gap in r²SCAN of a compound with moments on an open d shell can be several times too narrow.", "The ground state leaves out spin–orbit coupling, which is strong on Rh, and can change or remove the moments, and with them the order and any gap."]}, "run_times": {"this_property": ["r²SCAN finite-difference Γ-point phonons with their ground state (11 atoms, 280 k-points, spin-polarised): 6.7 min on 16 vCPUs (AMD EPYC).", "r²SCAN single point with Berry-phase polarisation, 34 runs (11 atoms, 336 k-points, spin-polarised): 22 to 49 s each on 16 vCPUs (AMD EPYC), summing to 17 min.", "HSE06 single point (11 atoms, 60 k-points, spin-polarised): 39 s on 16 vCPUs (AMD EPYC).", "HSE06 DFPT permittivity and Born charges with their ground state (11 atoms, 60 k-points, further k-points of its own for the field's response, spin-polarised): 4.4 min on 32 vCPUs (AMD EPYC).", "PBEsol+U single point, 4 runs (22 atoms, spin-polarised): from 15 s (24 k-points, light settings) to 23 s (30 k-points) on 4 vCPUs (AMD EPYC), summing to 78 s.", "PBEsol+U single point, 2 runs (spin-polarised): 17 s (11 atoms, 294 k-points) and 31 s (22 atoms, 162 k-points) on 16 vCPUs (AMD EPYC).", "PBEsol+U search for the lowest filling of the orbitals, 2 runs (22 atoms, 16 k-points, spin-polarised, light settings): 15 s to 5.7 min each on 4 vCPUs (AMD EPYC).", "PBEsol+U relaxation (22 atoms, 30 k-points, spin-polarised, 6 steps): 14 s on 16 vCPUs (AMD EPYC).", "PBEsol+U single point with band energies, 3 runs (11 atoms, 294 k-points, spin-polarised): from 14 s (bands at 15 k-points) to 19 s (bands at 52 k-points) on 16 vCPUs (AMD EPYC), summing to 50 s.", "PBEsol+U DFPT Γ-point phonons, permittivity and Born charges with their ground state (11 atoms, 175 k-points, spin-polarised): 12 min on 16 vCPUs (AMD EPYC).", "Together these used 13 vCPU-hours."]}}